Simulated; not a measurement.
{"formula": "CaNbO2N", "space_group": "Pmc2_1", "property": "large polarons", "method": {"name": "r²SCAN, by Fröhlich's model and Feynman's solution of it, from the band masses, the Born charges and the vibrations at Γ", "program": "dft", "known_error": "In our tests on six simple semiconductors and halides, the electrons' coupling lay within 20% of the value that follows from measurements in five (listed by Devreese, arXiv:cond-mat/0004497) and was half of it in CuCl (whose measured phonon we took from memory), and holes, edges of d or f bands and compounds of Pb, Bi or Po weren't tested."}, "notes": ["Masses are in electron masses, at the polar phonons' energy from each band edge, and α is the Fröhlich coupling. The model leaves out short-range forces, which can trap a carrier whatever its α.", "Here k is in the reciprocal vectors of the cell that is given.", "The remaining notes are on the crystal's structure and ground state.", "The gap in r²SCAN is typically 20 to 30% too narrow, by our tests."], "structure": {"cell": {"a": 7.794, "b": 5.575, "c": 5.719}, "sites": [["Ca", "2a", 0, 0.2376, 0], ["Ca", "2b", 0.5, 0.2525, 0.0872], ["Nb", "4c", 0.2547, 0.2632, 0.5567], ["O", "2a", 0, 0.3345, 0.5433], ["O", "2b", 0.5, 0.1537, 0.4954], ["O", "4c", 0.2035, 0.039, 0.222], ["N", "4c", 0.2965, 0.4602, 0.8126]], "relaxed_in": "r²SCAN", "starting_structure": "a calculated one from the Open Quantum Materials Database"}, "values": {"electron_frohlich_coupling": 2.88, "electron_polaron_binding_meV": 227, "electron_polaron_mass_m_e": null, "hole_frohlich_coupling": 2.68, "hole_polaron_binding_meV": 211, "hole_polaron_mass_m_e": null, "mean_longitudinal_polar_phonon_meV": 76}, "ground_state": {"method": "r²SCAN", "program": "dft", "energy_above_hull_meV_per_atom": 2, "magnetic_order": "none"}, "notes_on_the_results": {"notes": ["ε∞ is 6.21 and ε₀ is 49.3, and 1/ε∞ − 1/ε₀, as a mean over directions, is 0.141. The longitudinal polar modes that screen most lie between 40 and 112 meV.", "Electrons, at Γ: the conductivity mass is 1.6, and α uses ⟨√m⟩² = 2.2. Summed over the polar modes, α is 2.88, and with a mean phonon of 76 meV the length √(ħ/2mω) is 4.7 Å. The polaron is bound by 227 meV, and its mass is 3.4. With the band's anisotropy, the coupling adds to the polaron's mass, to first order, as α = 3.57 would in a round band. By direction and band, the masses run from about 1.3 to 10 or more, so one mass stands for them only roughly. So heavy a carrier, with so short a length, may really be a small polaron, which this model doesn't describe. The conductivity mass and the polaron's mass are unsure, since they depend on how the band is interpolated and averaged between the calculated directions. The band is no ellipsoid, and by a rough estimate its warping could change the polaron's mass by over a fifth. So the polaron's mass counts as no value.", "Holes, at the zone-boundary point k = (0, 0.5, 0): the conductivity mass is 1.1, and α uses ⟨√m⟩² = 1.8. Summed over the polar modes, α is 2.68, and with a mean phonon of 76 meV the length √(ħ/2mω) is 5.3 Å. That is only a few atomic spacings, so the model's values are rough, and the carrier may well trap itself and hop. The polaron is bound by 211 meV, and its mass is 2.7. With the band's anisotropy, the coupling adds to the polaron's mass, to first order, as α = 4.41 would in a round band. By direction and band, the masses run from about 0.34 to 10 or more, so one mass stands for them only roughly. The band is no ellipsoid, and by a rough estimate its warping could change the polaron's mass by over a fifth. So the polaron's mass counts as no value.", "Each band within 0.12 eV of an edge is calculated out to 0.4 Å⁻¹ from it, and interpolated smoothly between the calculated directions. The conductivity mass is from the carriers' mean squared speed in those bands, by Boltzmann's weights. Their kT is set to two fifths of the phonons' energy, so that a parabolic band's current would be carried at that energy.", "For the coupling and the range of masses, a band is taken as a parabola in each direction, which understates α and the polaron's mass where it flattens further out. Where it doesn't reach the phonons' energy, the parabola is fitted where it comes nearest to that, and is rough. In the coupling, a split-off band counts by its Boltzmann factor at 300 K, or is left out if it's over 0.04 eV away and flat in some direction. A polaron's mass is the conductivity mass times the factor that Feynman's whole solution gives for the ellipsoid that best fits its band."]}, "run_times": {"this_property": ["r²SCAN DFPT Γ-point phonons, permittivity and Born charges with their ground state (20 atoms, 72 k-points, further k-points of its own for the field's response): 54 s on 16 vCPUs (AMD EPYC).", "r²SCAN single point with band energies, 2 runs (20 atoms, 36 k-points, bands at 56 k-points): 17 to 37 s each on 16 vCPUs (Intel Xeon).", "r²SCAN single point with band energies (20 atoms, 36 k-points, bands at 169 k-points): 77 s on 4 vCPUs (Intel Xeon).", "Together these used 34 vCPU-minutes."]}}